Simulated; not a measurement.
{"formula": "Pd4In", "space_group": "C2/m", "property": "electric field gradients and quadrupole couplings", "method": {"name": "r²SCAN", "program": "our DFT code", "known_error": "In our tests on 74 crystals, 83 quadrupole couplings of various elements lay typically 10% from the measured ones, and within 25% four times in five, though small ones can be far off."}, "notes": ["The gradients are for atoms at rest. Vzz is the tensor's principal value of largest size. A coupling is the size of eQVzz/h, for the isotope's tabulated quadrupole moment Q (Stone, IAEA, INDC(NDS)-0833, 2021). A site's number counts its element's sites in the structure's order.", "Spin–orbit coupling is left out, which can move the gradients at and beside In. In our tests it moved some heavy elements' by next to nothing, and Bi's in Bi₂Se₃ by over half."], "caution": "Some of these results are doubtful; see the notes after them.", "values": {"sites": {"Pd1": {"Vzz_1e21_V_per_m2": 2.69, "asymmetry": 0.05, "isotope": "105Pd", "quadrupole_coupling_size_MHz": 42.9, "highest_NQR_line_MHz": 12.9}, "Pd2": {"Vzz_1e21_V_per_m2": -1.62, "asymmetry": 0.2, "isotope": "105Pd", "quadrupole_coupling_size_MHz": 25.8, "highest_NQR_line_MHz": 7.69}, "In": {"Vzz_1e21_V_per_m2": -1.97, "asymmetry": 0.31, "Vzz_axis": "along c", "isotope": "115In", "quadrupole_coupling_size_MHz": 36.8, "highest_NQR_line_MHz": 6.09}}}, "structure": {"cell": {"a": 7.468, "b": 4.681, "c": 4.926, "beta": 112.63}, "sites": [["Pd", "4i", 0.1989, 0, 0.5923], ["Pd", "4i", 0.3996, 0, 0.1998], ["In", "2a", 0, 0, 0]], "relaxed_in": "r²SCAN", "starting_structure": "a calculated one from the Alexandria database"}, "ground_state": {"method": "r²SCAN", "program": "our DFT code", "energy_above_hull_meV_per_atom": 48, "magnetic_order": "none"}, "notes_on_the_results": {"notes": ["By Löwdin's projections, In's p orbital along the axis of Vzz holds 0.70 electrons, and the two across it 0.68 each on average. These counts move charge from anions to cations, so they compare only between sites with like neighbours, and to about 0.03 electron. In our tests an imbalance of under 0.2 electron followed the gradient poorly.", "The gradient at Pd1 and Pd2 is what is left of large parts that cancel. In our repeats of gradients over 0.3 × 10²¹ V/m² that passed our other checks, our DFT code's and VASP's sizes differed by over a quarter at 3 of 36 sites of Pd and 12 of 55 of Pt.", "At Pd1 and Pd2, a coarser mesh of k-points may change the gradient by up to a quarter, or by 0.04 × 10²¹ V/m² where it is small.", "The remaining notes are on the crystal's structure and ground state.", "The crystal lies 48 meV per atom above another structure of this formula, one from our own calculations in space group I4/m."]}, "run_times": {"this_property": ["Our DFT code, r²SCAN single point with electric field gradients, 2 runs (5 atoms): 15 s (2,457 k-points) and 25 s (4,896 k-points) on 16 vCPUs (AMD EPYC).", "Our DFT code, r²SCAN single point (5 atoms, 1,089 k-points): 33 s on 4 vCPUs (AMD EPYC).", "Together these used 13 vCPU-minutes."]}}